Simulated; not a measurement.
{"formula": "Li2ZrO3", "space_group": "C2/c", "property": "refractive index and optical absorption", "method": {"name": "r²SCAN by independent particles, moved to HSE06's gap, without excitons, local fields, phonons or spin–orbit coupling", "program": "dft", "known_error": "In our tests on 54 crystals with direct gaps over 1.2 eV, it missed the refractive index measured below the gap by 3% on average, while Abbe numbers were about a quarter too high, and absorption near the edge was often only half the measured."}, "notes": ["Coordinates of k are in the reciprocal axes of the conventional cell.", "The remaining notes are on the crystal's structure and ground state.", "The gap in r²SCAN is typically 20 to 30% too narrow, by our tests."], "values": {"refractive_index_at_long_wavelengths": 1.92, "electronic_permittivity": 3.68, "refractive_index_at_589_nm": 1.95, "refractive_index_at_589_nm_by_polarisation": {"nearly perpendicular to the bc plane": 1.92, "along b": 1.94, "at 6° from c": 1.99}, "birefringence_at_long_wavelengths": 0.064, "birefringence_at_589_nm": 0.069, "abbe_number": 42, "onset_of_direct_absorption_at_1_per_μm_eV": 6.03, "onset_above_band_gap_eV": 0.5, "onset_of_direct_absorption_at_10_per_μm_eV": 6.38, "direct_absorption_at_589_nm_per_μm": 0, "efficiency_of_an_ideal_solar_cell_0.5_μm_thick_by_direct_absorption_percent": 0.0}, "structure": {"cell": {"a": 5.371, "b": 9.034, "c": 5.397, "beta": 112.03}, "sites": [["Li", "4e", 0, 0.2413, 0.25], ["Li", "4e", 0, 0.925, 0.25], ["Zr", "4e", 0, 0.5913, 0.25], ["O", "4c", 0.25, 0.25, 0], ["O", "8f", 0.2309, 0.4243, 0.5127]], "relaxed_in": "r²SCAN", "starting_structure": "a calculated one from the Materials Project"}, "ground_state": {"method": "r²SCAN", "program": "dft", "energy_above_hull_meV_per_atom": 0, "magnetic_order": "none"}, "notes_on_the_results": {"notes": ["Every transition is moved up by 1.04 eV, which makes the least direct gap 5.53 eV, as in HSE06. That is also its band gap, to within 0.02 eV.", "The transition across r²SCAN's least direct gap, at the zone-boundary point k = (0, 1, 0), is weak: its Kane energy 2|p|²/m is 0.05 eV, as a mean over polarisations. The first transition at that point whose mean Kane energy is 1 eV or more lies 0.79 eV higher.", "Direct absorption that is under 1 per μm, but can still matter in a thick piece, begins at the least direct gap of 5.53 eV.", "The polarisations' onsets lie close together: their spread, from where one reaches 1 per μm to where all do, is 0.05 eV.", "Up to 13 eV, the mean ε₂, smoothed, has peaks of 4.6 at 7.6 eV and 7.2 at 10.5 eV.", "The onsets share the error of HSE06's gap. In our tests on crystals other than halides to which it gave 4 to 6 eV, HSE06 missed 14 measured band gaps by 0.4 eV on average, nearly always too narrow, and 28 edges of absorption by as much, either way."]}, "run_times": {"this_property": ["HSE06 single point with band energies (12 atoms, 36 k-points, bands at 3 k-points): 9 s on 16 vCPUs (AMD EPYC).", "r²SCAN single point with independent-particle optics, 2 runs (12 atoms, 135 k-points): 12 s (1 k-point for the optics, 29 empty bands) and 3.6 min (40 empty bands) on 4 vCPUs (AMD EPYC).", "Together these used 18 vCPU-minutes."]}}